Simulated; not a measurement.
{"formula": "Hf3TiTe8", "space_group": "R-3m", "property": "relaxed structure and formation energy", "method": {"name": "r²SCAN+rVV10", "program": "dft", "known_error": "On layered crystals in our tests, it missed measured formation enthalpies by 0.08 eV per atom and volumes by 1.9% on average. Its competing phases and elements may have used any of our builds. Put on one zero, their energies agreed within 0.13 meV per atom in nine of ten, but about one magnetic run in fifty ended in another state."}, "notes": ["A learned potential took the relaxation's first steps, and DFT finished it. No distortion of lower symmetry was looked for, except any that an order of spins or orbitals brings, so the crystal may be unstable against one.", "The values with spin–orbit coupling rest on a further run, with no atom moved. All the others leave it out.", "The hull is built from a list of measured and predicted phases of these elements, in the same method. Most of those were relaxed by a learned potential and then loosely by DFT, which in a few left the potential's cell as it was.", "In our tests the cohesive energies of 22 transition metals missed by 0.4 eV per atom on average, and a compound carries its elements' errors in proportion.", "The states at the Fermi level are averaged over about 0.1 eV.", "A label such as Te1 counts that element's sites, in the structure's order.", "The formation energy is relative to hcp Hf, ω-Ti (lower in r²SCAN+rVV10 than its usual form) and trigonal Te.", "Our list of phases has no other structure of this formula, so none was compared."], "structure": {"cell": {"a": 7.847, "c": 20.851}, "sites": [["Hf", "9d", 0.5, 0, 0.5], ["Ti", "3b", 0, 0, 0.5], ["Te", "6c", 0, 0, 0.2516], ["Te", "18h", 0.1628, 0.8372, 0.5829]], "relaxed_in": "r²SCAN+rVV10", "before_relaxation": {"source": "a calculated one from the Alexandria database", "space_group": "R-3m", "cell": {"a": 7.83, "c": 22.155}, "sites": [["Hf", "9d", 0.5, 0, 0.5], ["Ti", "3b", 0, 0, 0.5], ["Te", "6c", 0, 0, 0.2481], ["Te", "18h", 0.1627, 0.8373, 0.5793]]}}, "values": {"formation_energy_eV_per_atom": -0.922, "energy_above_hull_meV_per_atom": 21, "cohesive_energy_eV_per_atom": 4.67, "band_gap_eV": 0.0, "states_at_fermi_level_per_eV_per_atom": 0.24, "unenhanced_sommerfeld_coefficient_mJ_per_K2_per_mol_of_atoms": 0.57, "density_g_per_cm3": 7.19, "volume_Å3_per_atom": 30.88, "magnetic_order": "none", "formation_energy_with_spin_orbit_eV_per_atom": -0.919, "band_gap_with_spin_orbit_eV": 0.0, "states_at_fermi_level_with_spin_orbit_per_eV_per_atom": 0.29, "dimensions_of_bonding": 2, "is_polar": false, "nearest_neighbours_Å": {"Ti–Te": 2.81, "Hf–Te": 2.87}, "neighbours": {"Hf": "6 Te at 2.87 Å [HfTe₆ octahedron, angles 86 to 94°]", "Ti": "6 Te at 2.81 Å [TiTe₆ octahedron, angles 86 to 94°]", "Te1": "3 Hf at 2.87 Å", "Te2": "1 Ti at 2.81 Å and 2 Hf at 2.87 Å"}, "shortest_distances_of_other_pairs_Å": {"Hf–Hf": 3.92, "Hf–Ti": 3.92}, "lowest_mixture_of_other_formulas": [{"formula": "HfTe2", "space_group": "P-3m1", "share_of_atoms": 0.75, "formation_energy_eV_per_atom": -0.981, "structure_is_from": "the Materials Project"}, {"formula": "TiTe2", "space_group": "P-3m1", "share_of_atoms": 0.25, "formation_energy_eV_per_atom": -0.83, "structure_is_from": "the Materials Project"}], "energy_above_that_mixture_meV_per_atom": 21}, "notes_on_the_results": {"notes": ["Through its 6 Te, Hf shares edges with 4 Hf and 2 Ti. Through its 6 Te, Ti shares edges with 6 Hf.", "The strongest bonds, judged by their lengths, form layers, and the shortest contact between those is Te–Te at 4.10 Å.", "No lower state came from starting with parallel or opposed spins. The first, coarse run had moments, which died in the relaxation.", "It has no gap, as the valence and conduction bands overlap, by at least 0.24 eV.", "With spin–orbit coupling it has no gap, as the valence and conduction bands overlap by at least 0.16 eV. Without it there is none, as they overlap by at least 0.24 eV. The two overlaps come from different k-points, so a change in them needn't all be the coupling's."]}, "run_times": {"relaxation_and_ground_state": ["The learned potential PET-MAD, first guess at the structure, which DFT may not use (12 atoms): 17 s on 4 vCPUs (AMD EPYC).", "r²SCAN+rVV10 single point, 4 runs (12 atoms): from 11 s (128 k-points, light settings) to 19 s (98 k-points, light settings) on 4 vCPUs, summing to 62 s.", "r²SCAN+rVV10 single point, 6 runs (spin-polarised, light settings): from 9 s (12 atoms, 108 k-points) to 56 s (24 atoms, 64 k-points) on 16 vCPUs, summing to 2.2 min.", "r²SCAN+rVV10 relaxation, 3 runs (12 atoms): from 17 s (320 k-points, 4 steps) to 34 s (100 k-points, spin-polarised, 6 steps) on 16 vCPUs (Intel Xeon), summing to 73 s.", "r²SCAN+rVV10 single point with band energies, 3 runs (12 atoms, 5×5×5 k-mesh): from 6 s (bands at 13 k-points) to 28 s (bands at 247 k-points) on 16 vCPUs, summing to 51 s.", "r²SCAN+rVV10 single point with density of states (12 atoms, 4×4×4 k-mesh, 8×8×8 k-mesh for the density of states): 11 s on 16 vCPUs (Intel Xeon).", "r²SCAN+rVV10+SOC single point with density of states (12 atoms, 4×4×4 k-mesh, 8×8×8 k-mesh for the density of states): 50 s on 16 vCPUs (Intel Xeon).", "r²SCAN+rVV10+SOC single point with band energies (12 atoms, 4×4×4 k-mesh, bands at 10 k-points): 23 s on 16 vCPUs (Intel Xeon).", "Together these used 96 vCPU-minutes."]}}